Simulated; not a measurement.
{"formula": "Zn3Al5", "space_group": "P4/mmm", "property": "surface energy and work function", "of": {"face": "(0 0 1)", "terminations": ["Zn, with Zn at 1.84 Å and Al at 3.76 Å beneath it as cut", "Zn, with Al at 1.92 Å beneath it as cut"]}, "method": {"name": "r²SCAN on a slab", "program": "dft", "known_error": "In our r²SCAN tests, work functions were 0.2 eV too low on average and up to 0.7 (37 faces of 16 crystals), and five elements' mean surface energies within 21% of measurement; compounds' are untested."}, "notes": ["The surface stress is rough: in our test on one face of a metal, it went from 0.8 to 1.9 N/m with the mesh and the thickness.", "The cut breaks 50.6 Zn–Zn (2.71 Å) bonds per nm², for the two new faces together.", "The slab's two sides differ, so its energy and stress are their means, and any pair of numbers is in the order of the terminations.", "The slab is bare and stoichiometric. A learned potential (PET-OMat) chose its cut and starting positions, from which r²SCAN relaxed it, with its middle held. A reconstruction may have been missed, and no other thickness was tried."], "values": {"mean_surface_energy_J_per_m2": 1.07, "work_function_eV": [4.44, 4.45], "mean_tensile_surface_stress_averaged_over_directions_N_per_m": 1.9, "outer_atoms_move_out_from_slab_middle_A": [{"Zn": 0.02}, {"Zn": 0.04}]}, "structure": {"cell": {"a": 2.812, "c": 15.545}, "sites": [["Zn", "1a", 0, 0, 0], ["Zn", "2h", 0.5, 0.5, 0.1183], ["Al", "1b", 0, 0, 0.5], ["Al", "2g", 0, 0, 0.242], ["Al", "2h", 0.5, 0.5, 0.3721]], "relaxed_in": "r²SCAN", "starting_structure": "a calculated one from the Alexandria database", "slab": {"atoms": 8, "thickness_A": 15.5, "surface_cell": {"a": 2.81, "b": 2.81, "gamma": 90.0}}}, "ground_state": {"method": "r²SCAN", "program": "dft", "energy_above_hull_meV_per_atom": 17, "magnetic_order": "none"}, "notes_on_the_results": {"notes": ["Another cut of this face gives 1.06 J/m², as the mean of its two sides.", "Another cut of this face gives 1.03 J/m²."]}, "run_times": {"this_property": ["The learned potential PET-OMat, first guess at the structure, which DFT may not use (8 atoms): 12 s on 4 vCPUs (AMD EPYC).", "The learned potential PET-OMat, screening and relaxations of candidate slabs, 3 runs (at most 112 atoms): from 30 s (1 face) to 2.9 min (15 faces) on 16 vCPUs (AMD EPYC), summing to 4.3 min.", "r²SCAN relaxation in a fixed cell, 4 runs (cell with vacuum): from 24 s (16 atoms, 91 k-points, 4 steps) to 59 s (40 atoms, 26 k-points, 4 steps) on 16 vCPUs (Intel Xeon), summing to 3.0 min.", "r²SCAN relaxation in a fixed cell, 2 runs (8 atoms, 169 k-points, cell with vacuum): 17 s (4 steps) and 19 s (5 steps) on 4 vCPUs (Intel Xeon).", "r²SCAN single point, 6 runs: from 30 s (16 atoms, 1,000 k-points) to 1.7 min (40 atoms, 60 k-points, cell with vacuum) on 16 vCPUs (Intel Xeon), summing to 5.9 min.", "r²SCAN single point, 4 runs (8 atoms): from 19 s (400 k-points, cell with vacuum) to 40 s (1,920 k-points) on 4 vCPUs (Intel Xeon), summing to 1.7 min.", "Together these used 3.7 vCPU-hours.", "These runs were for 6 cuts of its faces together."]}}